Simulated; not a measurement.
{"formula": "CaMg4Ag5", "space_group": "P4/mmm", "property": "relaxed structure and formation energy", "method": {"name": "r²SCAN", "program": "dft", "known_error": "On alloys and other crystals with few anions or none in our tests, it missed measured formation enthalpies by 0.05 eV per atom and volumes by 1.5% on average. Its competing phases and elements may have used any of our builds. Put on one zero, their energies agreed within 0.13 meV per atom in nine of ten, but about one magnetic run in fifty ended in another state."}, "notes": ["A learned potential took the relaxation's first steps, and DFT finished it. No distortion of lower symmetry was looked for, except any that an order of spins or orbitals brings, so the crystal may be unstable against one.", "The hull is built from a list of measured and predicted phases of these elements, in the same method. Most of those were relaxed by a learned potential and then loosely by DFT, which in a few left the potential's cell as it was.", "In our tests the cohesive energies of 22 transition metals missed by 0.4 eV per atom on average, and a compound carries its elements' errors in proportion.", "The states at the Fermi level are averaged over about 0.1 eV.", "A label such as Mg1 counts that element's sites, in the structure's order.", "The formation energy is relative to fcc Ca, hcp Mg and fcc Ag.", "Our list of phases has no other structure of this formula, so none was compared."], "values": {"formation_energy_eV_per_atom": -0.206, "energy_above_hull_meV_per_atom": 24, "cohesive_energy_eV_per_atom": 2.53, "band_gap_eV": 0.0, "states_at_fermi_level_per_eV_per_atom": 0.35, "unenhanced_sommerfeld_coefficient_mJ_per_K2_per_mol_of_atoms": 0.84, "density_g_per_cm3": 5.8, "volume_Å3_per_atom": 19.36, "magnetic_order": "none", "dimensions_of_bonding": 3, "is_polar": false, "nearest_neighbours_Å": {"Mg–Ag": 2.84, "Ca–Ag": 3.18}, "neighbours": {"Ca": "8 Ag at 3.18 Å and 4 Ca at 3.38 Å", "Mg1": "8 Ag (4 at 2.84 and 4 at 2.89 Å) and 1 Mg at 3.23 Å", "Mg2": "8 Ag at 2.88 Å and 6 Mg (1 at 3.20, 1 at 3.23 and 4 at 3.38 Å)", "Ag1": "8 Mg at 2.88 Å and 6 Ag (2 at 3.20 and 4 at 3.38 Å)", "Ag2": "4 Mg at 2.84 Å, 5 Ag (1 at 3.15 and 4 at 3.38 Å) and 4 Ca at 3.18 Å", "Ag3": "8 Mg (4 at 2.88 and 4 at 2.89 Å) and 6 Ag (1 at 3.15, 1 at 3.20 and 4 at 3.38 Å)"}, "shortest_distances_of_other_pairs_Å": {"Ca–Mg": 3.63}, "lowest_mixture_of_other_formulas": [{"formula": "MgAg", "space_group": "Pm-3m", "share_of_atoms": 0.8, "formation_energy_eV_per_atom": -0.211, "structure_is_from": "the Materials Project"}, {"formula": "CaAg", "space_group": "Pnma", "share_of_atoms": 0.2, "formation_energy_eV_per_atom": -0.308, "structure_is_by_analogy": true}], "energy_above_that_mixture_meV_per_atom": 24}, "structure": {"cell": {"a": 3.383, "c": 16.917}, "sites": [["Ca", "1a", 0, 0, 0], ["Mg", "2g", 0, 0, 0.2144], ["Mg", "2g", 0, 0, 0.4055], ["Ag", "1d", 0.5, 0.5, 0.5], ["Ag", "2h", 0.5, 0.5, 0.1243], ["Ag", "2h", 0.5, 0.5, 0.3106]], "relaxed_in": "r²SCAN", "before_relaxation": {"source": "a calculated one from the Alexandria database", "space_group": "P4/mmm", "cell": {"a": 3.429, "c": 16.889}, "sites": [["Ca", "1a", 0, 0, 0], ["Mg", "2g", 0, 0, 0.2149], ["Mg", "2g", 0, 0, 0.4054], ["Ag", "1d", 0.5, 0.5, 0.5], ["Ag", "2h", 0.5, 0.5, 0.1243], ["Ag", "2h", 0.5, 0.5, 0.3105]]}}, "notes_on_the_results": {"notes": ["The CaAg in the mixture lies 2 meV per atom below a measured form, which is in space group Cmcm (COD 1509163).", "The relaxed crystal is itself among the listed phases, one from Alexandria.", "No lower state came from starting with parallel spins."]}, "run_times": {"relaxation_and_ground_state": ["The learned potential PET-MAD, first guess at the structure, which DFT may not use (10 atoms): 11 s on 4 vCPUs (Intel Xeon).", "r²SCAN single point, 5 runs (10 atoms): from 14 s (50 k-points, spin-polarised) to 24 s (256 k-points, spin-polarised, light settings) on 4 vCPUs (AMD EPYC), summing to 99 s.", "r²SCAN relaxation (10 atoms, 256 k-points, 4 steps): 12 s on 16 vCPUs (AMD EPYC).", "r²SCAN single point with band energies (10 atoms, 256 k-points, bands at 141 k-points): 12 s on 16 vCPUs (AMD EPYC).", "Together these used 14 vCPU-minutes."]}}